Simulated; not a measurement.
{"formula": "AgP15", "space_group": "P-1", "property": "doping limits", "method": {"name": "r²SCAN+rVV10 supercells of the charged native defects, at one k-point, corrected for their size, and set against HSE06's band edges", "program": "VASP 6.6.1, with our DFT code for the band edges and the permittivity, and pydefect 0.10.1 for the correction", "known_error": "Where two crystals' limits differed by 0.75 eV or more, the one with the lower value had reached the higher measured carrier density in 26 of 26 p-type pairs, mostly against three oxides, and 36 of 47 n-type ones, and in wide gaps the limits can be too hopeful by 0.7 eV or more."}, "notes": ["A limit is the Fermi level at which the first of these native defects costs nothing, and says nothing of whether a dopant dissolves or is shallow.", "The remaining notes are on the crystal's structure and ground state.", "The gap in r²SCAN+rVV10 is typically 20 to 30% too narrow, by our tests."], "structure": {"cell": {"a": 6.986, "b": 8.995, "c": 11.19, "alpha": 100.17, "beta": 99.12, "gamma": 106.04}, "sites": [["Ag", "2i", 0.1678, 0.2754, 0.5006], ["P", "2i", 0.0398, 0.8372, 0.3475], ["P", "2i", 0.0568, 0.4525, 0.2275], ["P", "2i", 0.1099, 0.2362, 0.8538], ["P", "2i", 0.1206, 0.6519, 0.6434], ["P", "2i", 0.1682, 0.8271, 0.0722], ["P", "2i", 0.1813, 0.4949, 0.9027], ["P", "2i", 0.1966, 0.0773, 0.1479], ["P", "2i", 0.2446, 0.6856, 0.3464], ["P", "2i", 0.2684, 0.0797, 0.3506], ["P", "2i", 0.2797, 0.8825, 0.7758], ["P", "2i", 0.3667, 0.5488, 0.6286], ["P", "2i", 0.4111, 0.7758, 0.21], ["P", "2i", 0.459, 0.5674, 0.8262], ["P", "2i", 0.449, 0.9979, 0.651], ["P", "2i", 0.4857, 0.177, 0.095]], "relaxed_in": "r²SCAN+rVV10", "starting_structure": "a calculated one from the Materials Project"}, "values": {"host_band_gap_eV": 1.65, "p_type_limit_above_valence_band_eV": -0.06, "n_type_limit_below_conduction_band_eV": 0.38, "growth_for_these_limits": "the only one that competing phases leave"}, "ground_state": {"method": "r²SCAN+rVV10", "program": "our DFT code", "energy_above_hull_meV_per_atom": 6, "magnetic_order": "none"}, "notes_on_the_results": {"notes": ["The limits are from vacancies of Ag and P; interstitial Ag and P; the antisites Ag on P and P on Ag. Of the sites of P, only three were calculated. Net charges are in brackets, with any spin. The elements' usual charges are no guide here, so each is taken with its electrons paired at growing charges of both signs, up to one that is too great for it, and beyond 4 only as far as its ions' full charges lead. Unpaired electrons are tried where one of those states has a level for them. A listed state needn't be the defect's stable one anywhere in the gap, and at a high charge may include carriers that the host traps beside it. A defect that rebuilds its bonds in a way that wasn't calculated may cost less, which would make a limit too hopeful. The supercell has 64 atoms, and its images lie 9.7 Å apart. There, at one k-point, VASP relaxed 108 defect structures with PBEsol, and then, with r²SCAN+rVV10, each defect's best at each charge that it held. A relaxation stops, often at its first step in the second functional, once it is predicted to gain under 4 meV more in the first or 8 meV in the second, and that gain is counted. One that runs out of steps may have up to 50 meV left. The size correction (after Kumagai and Oba) uses a static permittivity of 8.7 to 13.1 by axis.", "Aligned by the mean electrostatic potential, HSE06's valence-band top lies 0.28 eV below r²SCAN+rVV10's, and its conduction-band bottom 0.21 eV above r²SCAN+rVV10's, whose gap is 1.16 eV with the supercell's settings. The chemical potentials are bounded by the crystal's competing phases, calculated in our DFT code with r²SCAN+rVV10 at 0 K. Any lower form of its own formula is ignored. These energies put the crystal 6 meV per atom above its competing phases, which is within the functional's error, so the chemical potentials are those at which those phases coexist.", "p-type limit: −0.06 eV, counted from the valence-band top into the gap, and so inside the band. Only with the Fermi level there would interstitial Ag (+) cost nothing. By HSE06's edges that is too near the edge to tell whether p-type doping is hindered. This is with chemical potentials, counted from the elements at 0 K, of −0.20 eV for Ag and 0.00 eV for P, in equilibrium with elemental P and solid Ag₃P₁₁ from the Materials Project.", "In that growth, with the Fermi level at the valence-band top, the formation energies, in the order in which the donors would pin it, are 0.06 eV for interstitial Ag (+), 1.37 eV for interstitial P (3+), 1.04 eV for P on Ag (2+), 1.18 eV for interstitial P (2+, spin 1/2), 0.79 eV for the P vacancy (+), 1.81 eV for Ag on P (2+), 1.11 eV for P on Ag (+, spin 1/2), 1.15 eV for interstitial P (+) and 1.19 eV for Ag on P (+, spin 1/2). Interstitial Ag (+) has 4 P at 2.34 to 2.51 Å.", "n-type limit: 0.38 eV, counted from the conduction-band bottom into the gap. With the Fermi level there, the Ag vacancy (−) costs nothing. This is in the same growth.", "In that growth, with the Fermi level at the conduction-band bottom, the formation energies, in the order in which the acceptors would pin it, are −0.38 eV for the Ag vacancy (−), 0.59 eV for P on Ag (2−), 0.94 eV for Ag on P (2−), 1.59 eV for Ag on P (3−, spin 1/2), 2.25 eV for Ag on P (4−), 2.01 eV for the P vacancy (3−), 0.68 eV for P on Ag (−, spin 1/2), 2.09 eV for interstitial P (3−), 1.49 eV for the P vacancy (2−, spin 1/2), 2.83 eV for interstitial Ag (3−), 1.05 eV for the P vacancy (−), 2.22 eV for interstitial P (2−, spin 1/2), 1.33 eV for Ag on P (−, spin 1/2), 1.36 eV for interstitial P (−) and 1.92 eV for interstitial Ag (−). Around the Ag vacancy (−), its 4 nearest P (at first 2.50 to 2.68 Å away) move by up to 0.1 Å outwards and 0.2 Å inwards.", "The Ag vacancy (+), the Ag vacancy (3+), the Ag vacancy (2+), the P vacancy (3+), the P vacancy (2+), interstitial Ag (3+), interstitial Ag (2+), Ag on P (4+), Ag on P (3+), P on Ag (4+) and P on Ag (3+) are left out, since each doesn't hold that charge here, and takes electrons from the valence band or from distant atoms. The Ag vacancy (3−), the Ag vacancy (2−), interstitial Ag (2−), P on Ag (4−) and P on Ag (3−) are left out, since each doesn't hold that charge here, and gives electrons to the conduction band or to distant atoms. A hole or an electron in a wide orbital that is made of a band's own states is taken to move with that band's edge from r²SCAN to HSE06. The formation energies above include that change, which is 0.55 eV for Ag on P (2+), 0.41 eV for the P vacancy (3−), 0.21 eV for the P vacancy (2−, spin 1/2), 0.41 eV for interstitial Ag (−), 0.82 eV for interstitial Ag (3−), 0.21 eV for interstitial P (2−, spin 1/2), 0.41 eV for Ag on P (4−) and 0.21 eV for Ag on P (3−, spin 1/2)."]}, "run_times": {"this_property": ["Our DFT code, r²SCAN single point (32 atoms, 18 k-points): 18 s on 4 vCPUs (Intel Xeon 6975P-C).", "Our DFT code, r²SCAN single point (32 atoms, 72 k-points): 4 s on one H100 GPU.", "Our DFT code, r²SCAN single point with band energies, 3 runs (32 atoms, 18 k-points): from 4 s (bands at 30 k-points) to 5 s (bands at 82 k-points) on one H100 GPU, summing to 14 s.", "Our DFT code, r²SCAN single point with band energies (32 atoms, 18 k-points, bands at 15 k-points): 47 s on 4 vCPUs (Intel Xeon 6975P-C).", "Our DFT code, r²SCAN single point with band energies, 2 runs (32 atoms): 8 s (18 k-points, bands at 15 k-points) and 19 s (30 k-points, bands at 4 k-points) on 16 vCPUs.", "Our DFT code, HSE06 single point with band energies (32 atoms, 18 k-points, bands at 4 k-points): 8.5 min on 32 vCPUs (Intel Xeon).", "Our DFT code, r²SCAN DFPT Γ-point phonons, permittivity and Born charges with their ground state (32 atoms, 48 k-points, 480-point k-mesh for the field's response in a reduced basis): 62 min on 32 vCPUs (AMD EPYC).", "pydefect, finite-size charge corrections, 133 runs: 2 to 4 s each on 4 vCPUs, summing to 6.1 min.", "Its runs, timed or not, include those on the perfect crystal, and any on an element, but not those behind its hull of competing phases."]}}